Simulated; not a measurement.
{"material": "amorphous Ge₃₃Sb₂₀Se₄₇", "nominal_atomic_percent": {"Ge": 33.0, "Sb": 20.0, "Se": 47.0}, "how_its_cells_were_made": "A learned potential (a NEP) cooled 6 melts of about 100 atoms (starting temperature 1200 K) at 0.7 K/ps, under 0.3 GPa, and another, PET-MAD, annealed them. VASP, in r²SCAN+rVV10 without spin, then relaxed each glass's atoms and volume at 0 K. The melts were cooled under a load, which was chosen to bring six trial glasses near their measured densities. So fast a quench leaves more disorder than a real glass has, and the composition may really crystallise or unmix.", "cell": "Number 2 of 6. One cell's values scatter about the glass's.", "atoms_in_the_cell": {"Ge": 33, "Sb": 20, "Se": 47}, "structure": {"method": "A learned potential's quench, last relaxed in r²SCAN+rVV10 by our DFT code.", "cubic_cell_side_angstrom": 14.146, "positions_angstrom": {"Ge": [[5.49, 4.77, 8.6], [4.35, 10.34, 14.1], [0.14, 6.3, 1.95], [6.86, 9.92, 4.58], [13.86, 8.88, 12.98], [2.15, 6.59, 9.83], [0.44, 12.89, 12.46], [12.58, 8.62, 4.4], [13.99, 8.08, 8.93], [4.95, 9.51, 8.21], [4.66, 7.66, 6.59], [12.72, 5.72, 11.85], [3.01, 2.5, 0.81], [1.9, 7.76, 13.01], [4.1, 0.7, 10.1], [3.44, 8.15, 0.83], [1.8, 1.49, 10.48], [6.84, 2.94, 9.44], [10.1, 1.41, 10.5], [2.65, 13.51, 1.99], [10.05, 11.63, 4.0], [8.76, 8.95, 13.08], [5.98, 10.81, 1.93], [12.5, 9.69, 2.19], [5.89, 8.17, 10.11], [9.94, 0.76, 4.57], [9.27, 13.3, 9.67], [9.0, 3.11, 1.59], [0.69, 10.54, 2.27], [8.04, 5.54, 13.15], [3.38, 2.84, 3.24], [11.03, 12.84, 12.88], [10.5, 9.57, 5.31]], "Sb": [[13.12, 0.49, 7.87], [6.36, 0.16, 2.67], [6.7, 5.98, 6.61], [7.35, 10.32, 7.42], [7.0, 1.17, 7.44], [0.45, 2.5, 13.97], [0.67, 9.41, 5.7], [10.47, 5.7, 8.83], [13.33, 2.85, 6.17], [4.7, 5.91, 1.88], [7.51, 0.14, 13.15], [1.97, 11.73, 9.85], [7.95, 13.12, 4.86], [9.67, 6.55, 2.29], [10.55, 2.27, 6.75], [3.43, 3.83, 7.22], [10.78, 10.08, 7.97], [7.99, 7.74, 8.46], [12.76, 1.79, 10.47], [13.82, 1.39, 3.67]], "Se": [[4.42, 0.93, 7.66], [1.73, 8.37, 2.63], [4.58, 12.41, 3.3], [4.2, 12.58, 10.93], [13.63, 3.45, 2.07], [1.14, 5.6, 12.23], [10.55, 10.96, 1.73], [9.48, 6.99, 11.79], [10.18, 4.62, 0.18], [9.75, 4.69, 6.48], [2.09, 1.52, 4.73], [10.42, 1.33, 2.27], [4.78, 8.64, 4.4], [8.91, 3.55, 10.44], [7.04, 2.34, 0.47], [1.83, 3.61, 9.29], [2.18, 11.46, 0.57], [10.01, 1.08, 12.92], [2.83, 5.16, 3.54], [6.34, 9.14, 12.21], [2.75, 8.87, 11.06], [4.11, 4.37, 13.96], [7.0, 13.33, 9.06], [9.18, 11.8, 11.49], [13.82, 0.09, 0.29], [12.87, 6.29, 3.99], [8.27, 4.58, 3.32], [11.72, 13.25, 4.64], [12.08, 7.34, 7.51], [4.05, 0.43, 0.18], [1.5, 14.1, 8.46], [4.76, 6.02, 10.53], [12.58, 13.23, 10.89], [13.53, 10.46, 7.86], [12.46, 7.85, 0.6], [12.58, 8.18, 11.02], [5.6, 2.09, 11.3], [12.79, 4.58, 9.57], [10.42, 12.72, 7.69], [7.71, 12.4, 0.93], [2.6, 6.5, 7.03], [7.7, 7.49, 0.83], [0.94, 11.64, 4.42], [3.11, 10.93, 7.63], [13.09, 11.05, 13.36], [5.5, 2.42, 4.17], [8.7, 8.08, 4.66]]}}, "density": {"method": "The volume that VASP's r²SCAN+rVV10 gave after the learned potential's quench.", "known_error": "It was about 4% under the measured density in 32 chalcogenide glasses and films.", "g_per_cm3": 5.01}, "thermal_conductivity": {"method": "Calculated by the harmonic theory of Allen and Feldman, in r²SCAN+rVV10 without spin, by our plane-wave PAW DFT code. That relaxed the cell's atoms again at its volume, to 0.003 eV/Å, and found its force constants by perturbation theory, at 300 eV and Γ. They were interpolated to 4×4×4 wavevectors. The long-ranged forces of the Born charges are left out in this cell, where the filled and empty levels at that k-point, which may be a defect's, lie within 0.5 eV, and the levels there are smeared by 0.05 eV. A mode's diffusivity sums its couplings to the others by the heat flux, and we gave that sum's delta function a Gaussian's standard deviation of 0.38 meV, which is four spacings of the lower half of the modes. The modes have Bose–Einstein statistics, and the structure is frozen at every temperature. Anharmonicity, the long free paths of sound waves, any electrons' heat and a film's interfaces are left out.", "known_error": "It usually reads low, and it failed its check on changes. For about 35 chalcogenide glasses and films at room temperature, it gave a median of about 0.75 of the measured value, and 0.6 to 1.15 for eight in ten. Most bulk selenides read about 0.7, as did Ge₂Sb₂Te₅, the best-measured film, while one laboratory's films and two Te-rich glasses mostly read high. It followed the changes among bulk Ge–Ga–Se glasses, but among like tellurides it did worse than assuming none. Other temperatures are unchecked, and many such glasses soften or crystallise below 600 K.", "cautions": ["Some of these results are doubtful; see the notes after them."], "at_300_k_w_per_m_k": 0.172, "along_x_y_and_z_at_300_k_w_per_m_k": [0.181, 0.183, 0.152], "by_temperature_w_per_m_k": {"100 K": 0.156, "150 K": 0.165, "200 K": 0.169, "250 K": 0.171, "300 K": 0.172, "400 K": 0.173, "500 K": 0.174, "600 K": 0.174}, "notes_on_the_results": {"cautions": ["In this cell, some interpolated modes away from Γ are imaginary, and are left out."]}}, "run_times": ["r²SCAN+rVV10 relaxation, perturbation theory and Allen–Feldman sums in our DFT code (100 atoms): 927 s on 16 vCPUs (AMD EPYC)."]}